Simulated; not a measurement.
{"formula": "SrScSi4N7", "space_group": "P6_3mc", "property": "piezoelectric response", "method": {"name": "r²SCAN, from the Berry phases and stresses of strained cells, the Born charges and the vibrations at Γ, at 0 K", "program": "dft", "known_error": "In our tests of r²SCAN on three crystals like wurtzite, d₃₃ was 2 to 20% from the measured one, and a soft crystal's coefficients, or those whose electrons' and atoms' parts largely cancel, can be much further off."}, "notes": ["The coefficients are the independent ones of one domain, in Voigt's notation, with x along a and y in the plane of a and b. e is for a held strain, and d for a free crystal.", "The remaining notes are on the crystal's structure and ground state.", "The gap in r²SCAN is typically 20 to 30% too narrow, by our tests."], "caution": "Some of these results are doubtful; see the notes after them.", "structure": {"cell": {"a": 5.898, "c": 9.603}, "sites": [["Sr", "2b", "1/3", "2/3", 0], ["Sc", "2b", "1/3", "2/3", 0.3727], ["Si", "2a", 0, 0, 0.4463], ["Si", "6c", 0.1737, 0.8263, 0.6826], ["N", "2a", 0, 0, 0.2546], ["N", "6c", 0.1572, 0.8428, 0.5051], ["N", "6c", 0.4921, 0.5079, 0.7393]], "relaxed_in": "r²SCAN", "starting_structure": "a calculated one from the Materials Cloud three-dimensional crystals database, as copied in the data set Massive Atomic Diversity"}, "values": {"largest_longitudinal_e_C_per_m2": 0.17, "largest_longitudinal_d_pC_per_N": 0.6, "largest_shear_d_pC_per_N": 0.8, "size_of_hydrostatic_d_pC_per_N": 0.1, "largest_longitudinal_g_mV_m_per_N": 5.0, "largest_thickness_coupling_k2_percent": 0.1, "largest_shear_thickness_coupling_k2_percent": 0.1, "largest_clamped_film_e31f_C_per_m2": 0.17, "largest_harvesting_figure_GPa": 0.2, "e_C_per_m2": {"e15": -0.01, "e31": -0.13, "e33": 0.17}, "d_pC_per_N": {"d15": 0.0, "d31": -0.4, "d33": 0.6}, "elastic_constants_GPa": {"C11": 378, "C12": 115, "C13": 95.2, "C33": 408, "C44": 123}}, "ground_state": {"method": "r²SCAN", "program": "dft", "energy_above_hull_meV_per_atom": 0, "magnetic_order": "none"}, "notes_on_the_results": {"notes": ["The longitudinal e is largest in size along c, at +0.17 C/m². Of that, +0.68 comes from the electrons with the atoms held, and −0.51 from the atoms' shifts, to which the vibration at 983 cm⁻¹ (86% N and 14% Si, by kinetic energy) gives −0.43.", "A plate's most nearly longitudinal thickness vibration has a coupling k² of up to 0.1%, with the plate's normal along c. Along it, the static permittivity with the cell held is 13.7, and the stiffness against stretching is 408 GPa. A shear thickness vibration's k² is up to 0.1%, with the normal along any direction 36° from c. Its motion is along (x, y, z) = (0.85, 0.00, −0.53) if the normal lies between x and z, with an e of 0.11 C/m² in size and a stiffness at zero field of 145 GPa. The static permittivity along that normal is 13.9.", "In a film that its substrate holds in the plane, the transverse coefficient e₃₁,f, which is the charge on its faces for a stretch in the plane, is up to 0.17 C/m² in size, with the film's normal along c. With that normal, e₃₁,f is −0.17 C/m² for any stretch in the plane. Of the −0.17, −0.52 comes from the electrons with the atoms held, and +0.35 from the atoms' shifts, to which the vibration at 983 cm⁻¹ (86% N and 14% Si, by kinetic energy) gives +0.37. The harvesting figure e₃₁,f²/ε is up to 0.2 GPa, with the normal along c, where the film's relative permittivity is 13.7.", "In size, the largest longitudinal d is 0.6 pC/N, along c. The largest voltage coefficient g of a plate with electrodes on its faces, which is d over the free crystal's permittivity, both along its normal, is 5.0 mV m/N, along c. The largest shear coefficient of any cut is 0.8 pC/N in size, with the field along any direction 35° from c, and the shear in a plane that contains the field. The hydrostatic coefficient, which is the polarisation that an equal pressure on all sides gives, is 0.1 pC/N in size. For a field along the polar axis, in whichever sense gives the larger result, the least of the three principal strain coefficients is −0.4 pC/N. That is no further from zero than its error of 0.8 pC/N, so its sign isn't settled.", "The electrons' and the atoms' parts largely cancel, so e and the figures that follow from it are rough."]}, "run_times": {"this_property": ["r²SCAN DFPT Γ-point phonons, permittivity and Born charges with their ground state (26 atoms, 48 k-points, 48-point k-mesh for the density and further k-points of its own for the field's response): 65 s on 16 vCPUs (AMD EPYC).", "r²SCAN single point with Berry-phase polarisation, 3 runs (26 atoms, 75 k-points): 38 to 39 s each on 4 vCPUs (AMD EPYC), summing to 1.9 min.", "r²SCAN single point with Berry-phase polarisation, 2 runs (26 atoms, 75 k-points): 30 to 37 s each on 16 vCPUs (AMD EPYC).", "Together these used 43 vCPU-minutes."]}}